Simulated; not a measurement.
{"formula": "Ga2GeTe4", "space_group": "I-4", "property": "Bader charges", "method": {"name": "r²SCAN+rVV10, with Bader's analysis of the density", "program": "our DFT code", "known_error": "In our tests on over 100 crystals, our DFT code's and VASP's mean charges of an element differed by 0.01 e in the median, and by about 0.3 e at most, in perchlorates, where our DFT code's match a calculation with all the electrons."}, "notes": ["A Bader charge is not an oxidation state: in a salt it's usually smaller, and in an alloy it also counts how the atoms share the space.", "Our own script averages the atoms' charges, and gives any maximum of the density on a bond between two like atoms of a non-metal or metalloid to those atoms.", "The values leave out spin–orbit coupling."], "caution": "The crystal's structure or ground state is in some doubt; see the notes after the results.", "structure": {"cell": {"a": 6.429, "c": 11.164}, "sites": [["Ga", "2a", 0, 0, 0], ["Ga", "2c", 0, 0.5, 0.25], ["Ge", "2b", 0, 0, 0.5], ["Te", "8g", 0.2245, 0.2378, 0.8591]], "relaxed_in": "r²SCAN+rVV10", "starting_structure": "a calculated one from the Open Quantum Materials Database"}, "values": {"mean_charges_e": {"Ga": 0.68, "Ge": 0.46, "Te": -0.45}, "mean_basin_volumes_Å3": {"Ga": 18.4, "Ge": 25.7, "Te": 42.1}}, "ground_state": {"method": "r²SCAN+rVV10", "program": "our DFT code", "energy_above_hull_meV_per_atom": 109, "magnetic_order": "none"}, "notes_on_the_results": {"notes": ["The remaining notes are on the crystal's structure and ground state.", "In r²SCAN+rVV10, a gap as narrow as this crystal's is often half the real one, or less."]}, "run_times": {"this_property": ["Our DFT code, r²SCAN+rVV10 single point with Bader charges (7 atoms, 200 k-points): 40 s on 4 vCPUs (AMD EPYC)."]}}